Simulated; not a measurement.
{"series": "on bare monoclinic ZrO₂(-111): TiL₄ dissociates at its bond to L", "what_changes": "the ligand L", "about": "These values are gathered from the members' own records, and the series may have further members that aren't given here. A pair of members is compared in the methods that have both. The methods disagree on it if two put it in opposite orders, each by more than any stated margin, and it's otherwise too close to tell if one is within that margin. Signs are counted likewise. A percentage is null where the mean size is within the margin. Agreement between methods doesn't show that they're right.", "quantities": [{"quantity": "the barrier from the lowest earlier minimum on the surface to the saddle, in eV", "methods_and_checks": ["Plane-wave PAW DFT on slabs in VASP 6.6.1, with no zero-point terms. A learned potential proposed the structures, r²SCAN+rVV10 converged them, and any other method is a single point on those. This sort of step missed our check against measurements. Against 2 measured activation energies of water's and methanol's sticking on Si(001), with zero-point terms added, r²SCAN+rVV10 was off by 0.45 eV on average (123% of their mean size), and too low in each. On the same structures the error was 0.27 eV (74%) in HSE06-D3(BJ), 0.33 eV (92%) in rev-vdW-DF2, 0.15 eV (40%) in RPBE. An apparent activation energy of sticking is only a rough measure of the saddle's energy from the gas. No precursor was checked. These checks, and any counts of repeated searches, are from calculations in our DFT code, another code. On our DFT code's structures for 81 cases, VASP's barriers and energies differed from that code's by a mean 0.016 eV in r²SCAN+rVV10 (1.4% of their mean size), by 0.009 eV or less in HSE06-D3(BJ) and RPBE (under 1%), and by 0.031 eV in rev-vdW-DF2 (3%). In the 38 quickest of 64 cases that were repeated whole, r²SCAN+rVV10's values differed by a median 0.013 eV (1%). But three of those searches ended with another path or site, and had values up to fourfold, or 1.5 eV, apart. RPBE has no dispersion term, so can put a state that dispersion binds, as it does a large adsorbed molecule, far too high. The methods' agreement is therefore also counted without it."], "members": [{"member": "Cl", "r²SCAN+rVV10": 0.34, "HSE06-D3(BJ)": 0.28, "rev-vdW-DF2": 0.35, "RPBE": 0.47}, {"member": "NMe₂", "note": "Its own record lists a doubt.", "r²SCAN+rVV10": 0.82, "HSE06-D3(BJ)": 0.8, "rev-vdW-DF2": 0.69, "RPBE": 0.08}, {"member": "OiPr", "note": "Only a later part of the step has a saddle."}], "agreement": {"margin": 0.03, "all methods but RPBE": {"on_each_member's_sign": {"agree": 2, "disagree": 0}, "on_each_pair's_order": {"agree": 1, "disagree": 0}}, "all methods": {"on_each_member's_sign": {"agree": 2, "disagree": 0}, "on_each_pair's_order": {"agree": 0, "disagree": 1}}, "HSE06-D3(BJ) against r²SCAN+rVV10": {"on_each_member's_sign": {"agree": 2, "disagree": 0}, "on_each_pair's_order": {"agree": 1, "disagree": 0}, "mean_difference": -0.04, "mean_absolute_difference_as_percent_of_the_mean_size": 6.9, "mean_absolute_difference_in_changes_between_members_as_percent_of_their_mean_size": 8.3}, "rev-vdW-DF2 against r²SCAN+rVV10": {"on_each_member's_sign": {"agree": 2, "disagree": 0}, "on_each_pair's_order": {"agree": 1, "disagree": 0}, "mean_difference": -0.06, "mean_absolute_difference_as_percent_of_the_mean_size": 12.1, "mean_absolute_difference_in_changes_between_members_as_percent_of_their_mean_size": 29.2}, "RPBE against r²SCAN+rVV10": {"on_each_member's_sign": {"agree": 2, "disagree": 0}, "on_each_pair's_order": {"agree": 0, "disagree": 1}, "mean_difference": -0.305, "mean_absolute_difference_as_percent_of_the_mean_size": 75.0, "mean_absolute_difference_in_changes_between_members_as_percent_of_their_mean_size": 181.2}}}, {"quantity": "the largest rise on the whole way from the reactants to the products, any desorption included, in eV", "methods_and_checks": ["Plane-wave PAW DFT on slabs in VASP 6.6.1, with no zero-point terms. A learned potential proposed the structures, r²SCAN+rVV10 converged them, and any other method is a single point on those. This sort of step missed our check against measurements. Against 2 measured activation energies of water's and methanol's sticking on Si(001), with zero-point terms added, r²SCAN+rVV10 was off by 0.45 eV on average (123% of their mean size), and too low in each. On the same structures the error was 0.27 eV (74%) in HSE06-D3(BJ), 0.33 eV (92%) in rev-vdW-DF2, 0.15 eV (40%) in RPBE. An apparent activation energy of sticking is only a rough measure of the saddle's energy from the gas. No precursor was checked. These checks, and any counts of repeated searches, are from calculations in our DFT code, another code. On our DFT code's structures for 81 cases, VASP's barriers and energies differed from that code's by a mean 0.016 eV in r²SCAN+rVV10 (1.4% of their mean size), by 0.009 eV or less in HSE06-D3(BJ) and RPBE (under 1%), and by 0.031 eV in rev-vdW-DF2 (3%). In the 38 quickest of 64 cases that were repeated whole, r²SCAN+rVV10's values differed by a median 0.013 eV (1%). But three of those searches ended with another path or site, and had values up to fourfold, or 1.5 eV, apart. RPBE has no dispersion term, so can put a state that dispersion binds, as it does a large adsorbed molecule, far too high. The methods' agreement is therefore also counted without it."], "members": [{"member": "Cl", "r²SCAN+rVV10": 0.34, "HSE06-D3(BJ)": 0.28, "rev-vdW-DF2": 0.35, "RPBE": 0.47}, {"member": "NMe₂", "note": "Its own record lists a doubt.", "r²SCAN+rVV10": 0.82, "HSE06-D3(BJ)": 0.8, "rev-vdW-DF2": 0.69, "RPBE": 0.81}, {"member": "OiPr", "note": "Only a later part of the step has a saddle."}], "agreement": {"margin": 0.03, "all methods but RPBE": {"on_each_member's_sign": {"agree": 2, "disagree": 0}, "on_each_pair's_order": {"agree": 1, "disagree": 0}}, "all methods": {"on_each_member's_sign": {"agree": 2, "disagree": 0}, "on_each_pair's_order": {"agree": 1, "disagree": 0}}, "HSE06-D3(BJ) against r²SCAN+rVV10": {"on_each_member's_sign": {"agree": 2, "disagree": 0}, "on_each_pair's_order": {"agree": 1, "disagree": 0}, "mean_difference": -0.04, "mean_absolute_difference_as_percent_of_the_mean_size": 6.9, "mean_absolute_difference_in_changes_between_members_as_percent_of_their_mean_size": 8.3}, "rev-vdW-DF2 against r²SCAN+rVV10": {"on_each_member's_sign": {"agree": 2, "disagree": 0}, "on_each_pair's_order": {"agree": 1, "disagree": 0}, "mean_difference": -0.06, "mean_absolute_difference_as_percent_of_the_mean_size": 12.1, "mean_absolute_difference_in_changes_between_members_as_percent_of_their_mean_size": 29.2}, "RPBE against r²SCAN+rVV10": {"on_each_member's_sign": {"agree": 2, "disagree": 0}, "on_each_pair's_order": {"agree": 1, "disagree": 0}, "mean_difference": 0.06, "mean_absolute_difference_as_percent_of_the_mean_size": 12.1, "mean_absolute_difference_in_changes_between_members_as_percent_of_their_mean_size": 29.2}}}, {"quantity": "the saddle's energy from the gas, in eV", "methods_and_checks": ["Plane-wave PAW DFT on slabs in VASP 6.6.1, with no zero-point terms. A learned potential proposed the structures, r²SCAN+rVV10 converged them, and any other method is a single point on those. This sort of step missed our check against measurements. Against 2 measured activation energies of water's and methanol's sticking on Si(001), with zero-point terms added, r²SCAN+rVV10 was off by 0.45 eV on average (123% of their mean size), and too low in each. On the same structures the error was 0.27 eV (74%) in HSE06-D3(BJ), 0.33 eV (92%) in rev-vdW-DF2, 0.15 eV (40%) in RPBE. An apparent activation energy of sticking is only a rough measure of the saddle's energy from the gas. No precursor was checked. These checks, and any counts of repeated searches, are from calculations in our DFT code, another code. On our DFT code's structures for 81 cases, VASP's barriers and energies differed from that code's by a mean 0.016 eV in r²SCAN+rVV10 (1.4% of their mean size), by 0.009 eV or less in HSE06-D3(BJ) and RPBE (under 1%), and by 0.031 eV in rev-vdW-DF2 (3%). In the 38 quickest of 64 cases that were repeated whole, r²SCAN+rVV10's values differed by a median 0.013 eV (1%). But three of those searches ended with another path or site, and had values up to fourfold, or 1.5 eV, apart. RPBE has no dispersion term, so can put a state that dispersion binds, as it does a large adsorbed molecule, far too high. The methods' agreement is therefore also counted without it."], "members": [{"member": "Cl", "r²SCAN+rVV10": -2.71, "HSE06-D3(BJ)": -3.11, "rev-vdW-DF2": -2.28, "RPBE": -0.47}, {"member": "NMe₂", "note": "Its own record lists a doubt.", "r²SCAN+rVV10": -2.22, "HSE06-D3(BJ)": -2.43, "rev-vdW-DF2": -1.82, "RPBE": 0.81}, {"member": "OiPr", "note": "Only a later part of the step has a saddle."}], "agreement": {"margin": 0.03, "all methods but RPBE": {"on_each_member's_sign": {"agree": 2, "disagree": 0}, "on_each_pair's_order": {"agree": 1, "disagree": 0}}, "all methods": {"on_each_member's_sign": {"agree": 1, "disagree": 1}, "on_each_pair's_order": {"agree": 1, "disagree": 0}}, "HSE06-D3(BJ) against r²SCAN+rVV10": {"on_each_member's_sign": {"agree": 2, "disagree": 0}, "on_each_pair's_order": {"agree": 1, "disagree": 0}, "mean_difference": -0.305, "mean_absolute_difference_as_percent_of_the_mean_size": 12.4, "mean_absolute_difference_in_changes_between_members_as_percent_of_their_mean_size": 38.8}, "rev-vdW-DF2 against r²SCAN+rVV10": {"on_each_member's_sign": {"agree": 2, "disagree": 0}, "on_each_pair's_order": {"agree": 1, "disagree": 0}, "mean_difference": 0.415, "mean_absolute_difference_as_percent_of_the_mean_size": 16.8, "mean_absolute_difference_in_changes_between_members_as_percent_of_their_mean_size": 6.1}, "RPBE against r²SCAN+rVV10": {"on_each_member's_sign": {"agree": 1, "disagree": 1}, "on_each_pair's_order": {"agree": 1, "disagree": 0}, "mean_difference": 2.64, "mean_absolute_difference_as_percent_of_the_mean_size": 106.9, "mean_absolute_difference_in_changes_between_members_as_percent_of_their_mean_size": 161.2}}}, {"quantity": "the adsorption energy, in eV", "methods_and_checks": ["Plane-wave PAW DFT on slabs in VASP 6.6.1, with no zero-point terms. A learned potential proposed the structures, r²SCAN+rVV10 converged them, and any other method is a single point on those. This sort of step missed our check against measurements. Against 2 measured activation energies of water's and methanol's sticking on Si(001), with zero-point terms added, r²SCAN+rVV10 was off by 0.45 eV on average (123% of their mean size), and too low in each. On the same structures the error was 0.27 eV (74%) in HSE06-D3(BJ), 0.33 eV (92%) in rev-vdW-DF2, 0.15 eV (40%) in RPBE. An apparent activation energy of sticking is only a rough measure of the saddle's energy from the gas. No precursor was checked. These checks, and any counts of repeated searches, are from calculations in our DFT code, another code. On our DFT code's structures for 81 cases, VASP's barriers and energies differed from that code's by a mean 0.016 eV in r²SCAN+rVV10 (1.4% of their mean size), by 0.009 eV or less in HSE06-D3(BJ) and RPBE (under 1%), and by 0.031 eV in rev-vdW-DF2 (3%). In the 38 quickest of 64 cases that were repeated whole, r²SCAN+rVV10's values differed by a median 0.013 eV (1%). But three of those searches ended with another path or site, and had values up to fourfold, or 1.5 eV, apart. RPBE has no dispersion term, so can put a state that dispersion binds, as it does a large adsorbed molecule, far too high. The methods' agreement is therefore also counted without it."], "members": [{"member": "Cl", "r²SCAN+rVV10": -3.05, "HSE06-D3(BJ)": -3.39, "rev-vdW-DF2": -2.63, "RPBE": -0.94}, {"member": "NMe₂", "note": "Its own record lists a doubt.", "r²SCAN+rVV10": -3.03, "HSE06-D3(BJ)": -3.23, "rev-vdW-DF2": -2.51, "RPBE": 0.73}, {"member": "OiPr", "note": "Its own record lists a doubt. Its path starts with one bond already parted, for which no saddle was located.", "r²SCAN+rVV10": -3.85, "HSE06-D3(BJ)": -4.13, "rev-vdW-DF2": -3.33, "RPBE": -0.23}], "agreement": {"margin": 0.03, "all methods but RPBE": {"on_each_member's_sign": {"agree": 3, "disagree": 0}, "on_each_pair's_order": {"agree": 2, "disagree": 0, "too_close_to_tell": 1}}, "all methods": {"on_each_member's_sign": {"agree": 2, "disagree": 1}, "on_each_pair's_order": {"agree": 1, "disagree": 1, "too_close_to_tell": 1}}, "HSE06-D3(BJ) against r²SCAN+rVV10": {"on_each_member's_sign": {"agree": 3, "disagree": 0}, "on_each_pair's_order": {"agree": 2, "disagree": 0, "too_close_to_tell": 1}, "mean_difference": -0.273, "mean_absolute_difference_as_percent_of_the_mean_size": 8.3, "mean_absolute_difference_in_changes_between_members_as_percent_of_their_mean_size": 17.1}, "rev-vdW-DF2 against r²SCAN+rVV10": {"on_each_member's_sign": {"agree": 3, "disagree": 0}, "on_each_pair's_order": {"agree": 2, "disagree": 0, "too_close_to_tell": 1}, "mean_difference": 0.487, "mean_absolute_difference_as_percent_of_the_mean_size": 14.7, "mean_absolute_difference_in_changes_between_members_as_percent_of_their_mean_size": 12.2}, "RPBE against r²SCAN+rVV10": {"on_each_member's_sign": {"agree": 2, "disagree": 1}, "on_each_pair's_order": {"agree": 1, "disagree": 1, "too_close_to_tell": 1}, "mean_difference": 3.16, "mean_absolute_difference_as_percent_of_the_mean_size": 95.6, "mean_absolute_difference_in_changes_between_members_as_percent_of_their_mean_size": 201.2}}}, {"quantity": "the reaction energy, in eV", "methods_and_checks": ["Plane-wave PAW DFT on slabs in VASP 6.6.1, with no zero-point terms. A learned potential proposed the structures, r²SCAN+rVV10 converged them, and any other method is a single point on those. This sort of step missed our check against measurements. Against 2 measured activation energies of water's and methanol's sticking on Si(001), with zero-point terms added, r²SCAN+rVV10 was off by 0.45 eV on average (123% of their mean size), and too low in each. On the same structures the error was 0.27 eV (74%) in HSE06-D3(BJ), 0.33 eV (92%) in rev-vdW-DF2, 0.15 eV (40%) in RPBE. An apparent activation energy of sticking is only a rough measure of the saddle's energy from the gas. No precursor was checked. These checks, and any counts of repeated searches, are from calculations in our DFT code, another code. On our DFT code's structures for 81 cases, VASP's barriers and energies differed from that code's by a mean 0.016 eV in r²SCAN+rVV10 (1.4% of their mean size), by 0.009 eV or less in HSE06-D3(BJ) and RPBE (under 1%), and by 0.031 eV in rev-vdW-DF2 (3%). In the 38 quickest of 64 cases that were repeated whole, r²SCAN+rVV10's values differed by a median 0.013 eV (1%). But three of those searches ended with another path or site, and had values up to fourfold, or 1.5 eV, apart. RPBE has no dispersion term, so can put a state that dispersion binds, as it does a large adsorbed molecule, far too high. The methods' agreement is therefore also counted without it."], "members": [{"member": "Cl", "r²SCAN+rVV10": -3.11, "HSE06-D3(BJ)": -3.43, "rev-vdW-DF2": -2.68, "RPBE": -0.86}, {"member": "NMe₂", "note": "Its own record lists a doubt.", "r²SCAN+rVV10": -3.58, "HSE06-D3(BJ)": -3.91, "rev-vdW-DF2": -3.12, "RPBE": -0.25}, {"member": "OiPr", "note": "Its own record lists a doubt.", "r²SCAN+rVV10": -3.79, "HSE06-D3(BJ)": -4.14, "rev-vdW-DF2": -3.27, "RPBE": -0.02}], "agreement": {"margin": 0.03, "all methods but RPBE": {"on_each_member's_sign": {"agree": 3, "disagree": 0}, "on_each_pair's_order": {"agree": 3, "disagree": 0}}, "all methods": {"on_each_member's_sign": {"agree": 2, "disagree": 0, "too_close_to_tell": 1}, "on_each_pair's_order": {"agree": 0, "disagree": 3}}, "HSE06-D3(BJ) against r²SCAN+rVV10": {"on_each_member's_sign": {"agree": 3, "disagree": 0}, "on_each_pair's_order": {"agree": 3, "disagree": 0}, "mean_difference": -0.333, "mean_absolute_difference_as_percent_of_the_mean_size": 9.5, "mean_absolute_difference_in_changes_between_members_as_percent_of_their_mean_size": 4.4}, "rev-vdW-DF2 against r²SCAN+rVV10": {"on_each_member's_sign": {"agree": 3, "disagree": 0}, "on_each_pair's_order": {"agree": 3, "disagree": 0}, "mean_difference": 0.47, "mean_absolute_difference_as_percent_of_the_mean_size": 13.5, "mean_absolute_difference_in_changes_between_members_as_percent_of_their_mean_size": 13.2}, "RPBE against r²SCAN+rVV10": {"on_each_member's_sign": {"agree": 2, "disagree": 0, "too_close_to_tell": 1}, "on_each_pair's_order": {"agree": 0, "disagree": 3}, "mean_difference": 3.12, "mean_absolute_difference_as_percent_of_the_mean_size": 89.2, "mean_absolute_difference_in_changes_between_members_as_percent_of_their_mean_size": 223.5}}}]}